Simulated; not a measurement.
{"formula": "Cr14MoO24", "space_group": "P-1", "property": "relaxed structure and formation energy", "method": {"name": "r²SCAN+U (U = 1 eV on Cr and 2.7 eV on Mo)", "program": "dft", "known_error": "On oxides and halides with a U in our tests, it missed measured formation enthalpies by 0.03 eV per atom and volumes by 1% on average. Its competing phases and elements may have used any of our builds. Put on one zero, their energies agreed within 0.13 meV per atom in nine of ten, but about one magnetic run in fifty ended in another state."}, "notes": ["A learned potential took the relaxation's first steps, and DFT finished it. No distortion of lower symmetry was looked for, except any that an order of spins or orbitals brings, so the crystal may be unstable against one.", "The hull is built from a list of measured and predicted phases of these elements, in the same method. Most of those were relaxed by a learned potential and then loosely by DFT, which in a few left the potential's cell as it was.", "The energies of the metals with a U, and of O₂, F₂ and Cl₂, each have a shift that is fitted to measured formation enthalpies.", "A label such as Cr1 counts that element's sites, in the structure's order.", "The formation energy is relative to Cr's fitted energy, Mo's fitted energy and O₂'s fitted energy.", "In our tests on oxides, the gap in r²SCAN with a U missed measured ones by 0.5 eV on average, and was about as often too wide as too narrow.", "r²SCAN+U can choose the wrong magnetic order, or give one to a crystal that really has none."], "caution": "Some of these results are doubtful; see the notes after them.", "values": {"formation_energy_eV_per_atom": -2.266, "energy_above_hull_meV_per_atom": 63, "band_gap_eV": 1.03, "density_g_per_cm3": 5.11, "volume_Å3_per_atom": 10.07, "magnetic_order": "antiferromagnetic", "kind_of_order_is_decided_in_this_method": true, "net_moment_μB_per_formula_unit": 0.0, "dimensions_of_bonding": 3, "is_polar": false, "nearest_neighbours_Å": {"Mo–O": 1.88, "Cr–O": 1.89}, "neighbours": {"Cr1, Cr2, Cr3, Cr4, Cr5, Cr6 and Cr7": "6 O at 1.89 to 2.09 Å [CrO₆ octahedron, uneven bonds, angles 79 to 103°]", "Mo": "6 O (2 at 1.88, 2 at 1.92 and 2 at 2.00 Å) [MoO₆ octahedron, angles 82 to 98°]", "O1 and O11": "1 Mo at 1.88 to 1.92 Å and 2 Cr at 1.97 to 2.03 Å", "O2, O3, O5, O6, O7, O8, O9 and O12": "4 Cr at 1.95 to 2.07 Å", "O4": "1 Mo at 2.00 Å and 3 Cr (1 at 2.03, 1 at 2.06 and 1 at 2.09 Å)", "O10": "3 Cr (1 at 1.89, 1 at 1.90 and 1 at 1.91 Å)"}, "shortest_distances_of_other_pairs_Å": {"Cr–Cr": 2.66, "Cr–Mo": 2.92}, "lowest_mixture_of_other_formulas": [{"formula": "Cr2O3", "space_group": "R-3c", "share_of_atoms": 0.855, "formation_energy_eV_per_atom": -2.375, "structure_is_from": "the Materials Project"}, {"formula": "Cr2Mo3O12", "space_group": "Pbcn", "share_of_atoms": 0.145, "formation_energy_eV_per_atom": -2.062, "structure_is_from": "the Materials Project"}], "energy_above_that_mixture_meV_per_atom": 63}, "structure": {"cell": {"a": 5.026, "b": 5.385, "c": 16.586, "alpha": 83.91, "beta": 81.32, "gamma": 62.31}, "sites": [["Cr", "2i", 0.0626, 0.4601, 0.413], ["Cr", "2i", 0.064, 0.6742, 0.2104], ["Cr", "2i", 0.2083, 0.7779, 0.8295], ["Cr", "2i", 0.3189, 0.699, 0.6618], ["Cr", "2i", 0.3079, 0.9207, 0.4622], ["Cr", "2i", 0.4022, 0.0911, 0.0901], ["Cr", "2i", 0.4357, 0.8402, 0.2888], ["Mo", "1a", 0, 0, 0], ["O", "2i", 0.0148, 0.7114, 0.9382], ["O", "2i", 0.0408, 0.7375, 0.4859], ["O", "2i", 0.1068, 0.118, 0.3616], ["O", "2i", 0.1554, 0.1125, 0.8916], ["O", "2i", 0.214, 0.4988, 0.7629], ["O", "2i", 0.2322, 0.9535, 0.1886], ["O", "2i", 0.2557, 0.5695, 0.3123], ["O", "2i", 0.2911, 0.9846, 0.7324], ["O", "2i", 0.3644, 0.3576, 0.61], ["O", "2i", 0.3851, 0.3879, 0.1474], ["O", "2i", 0.4095, 0.8088, 0.0169], ["O", "2i", 0.4883, 0.191, 0.4378]], "relaxed_in": "r²SCAN+U (U = 1 eV on Cr and 2.7 eV on Mo)", "before_relaxation": {"source": "a calculated one from the Materials Project", "space_group": "P-1", "cell": {"a": 5.126, "b": 5.45, "c": 16.967, "alpha": 83.79, "beta": 81.36, "gamma": 62.23}, "sites": [["Cr", "2i", 0.0626, 0.4632, 0.4118], ["Cr", "2i", 0.0734, 0.658, 0.2093], ["Cr", "2i", 0.2008, 0.7841, 0.8316], ["Cr", "2i", 0.3109, 0.7131, 0.6619], ["Cr", "2i", 0.3124, 0.9121, 0.4624], ["Cr", "2i", 0.4102, 0.0799, 0.0903], ["Cr", "2i", 0.4402, 0.8373, 0.287], ["Mo", "1a", 0, 0, 0], ["O", "2i", 0.0062, 0.716, 0.937], ["O", "2i", 0.0368, 0.7379, 0.4873], ["O", "2i", 0.1137, 0.1124, 0.3619], ["O", "2i", 0.1489, 0.1186, 0.8916], ["O", "2i", 0.2089, 0.5093, 0.7626], ["O", "2i", 0.2375, 0.9417, 0.1876], ["O", "2i", 0.2652, 0.5612, 0.311], ["O", "2i", 0.2789, 0.995, 0.7352], ["O", "2i", 0.3626, 0.3634, 0.6121], ["O", "2i", 0.3957, 0.3767, 0.1464], ["O", "2i", 0.4113, 0.8089, 0.0153], ["O", "2i", 0.4869, 0.1881, 0.4374]]}}, "notes_on_the_results": {"notes": ["Through its 6 O, each Cr shares a face with 0 to 1 Cr, edges with 2 to 3 Cr and 0 to 2 Mo, and corners with 4 to 9 Cr (Cr–O–Cr 119 to 134°) and 0 to 1 Mo. Through its 6 O, Mo shares edges with 6 Cr, and corners with 2 Cr.", "No other structure of this formula was found to lie lower.", "Against the structure on which the magnetic orders were first compared, the lowest one's relaxation shifts atoms by up to 0.06 Å.", "Occupations of the d shells' natural orbitals, out of 1 for each spin, with U = 1 eV on Cr and 2.7 eV on Mo: Cr1, majority 0.98 × 2, 0.97, 0.31 × 2 and minority 0.24 × 2, 0.10, 0.09, 0.08; Cr2, majority 0.98 × 2, 0.97, 0.31, 0.28 and minority 0.25, 0.23, 0.12, 0.09, 0.08; Cr3, majority 0.98, 0.97 × 2, 0.32, 0.31 and minority 0.25, 0.23, 0.12, 0.10, 0.09; Cr4, majority 0.98 × 2, 0.97, 0.31 × 2 and minority 0.24 × 2, 0.10, 0.09 × 2. Other sites are left out.", "Whether the band gap is direct is left open, since the calculated cell is nearly 4 copies of a smaller one, whose bands it folds together."]}, "run_times": {"relaxation_and_ground_state": ["The learned potential PET-OMat, first guess at the structure, which DFT may not use (39 atoms): 14 s on 4 vCPUs (AMD EPYC).", "r²SCAN+U single point, 98 runs: from 17 s (39 atoms, 30 k-points, spin-polarised) to 4.9 min (78 atoms, 126 k-points, spin-polarised) on 16 vCPUs, summing to 2.2 h.", "r²SCAN+U search for the lowest filling of the orbitals (39 atoms, 9 k-points, spin-polarised, light settings): 6.4 min on 16 vCPUs (Intel Xeon).", "r²SCAN+U relaxation, 8 runs (spin-polarised): from 1.8 min (39 atoms, 60 k-points, 7 steps) to 8.0 min (39 atoms, 60 k-points, 6 steps) on 16 vCPUs, summing to 35 min.", "r²SCAN+U single point, 16 runs (spin-polarised, light settings): from 1.7 min (78 atoms, 36 k-points) to 17 min (78 atoms, 42 k-points) on 16 vCPUs, summing to 63 min.", "r²SCAN+U single point (78 atoms, 36 k-points, spin-polarised, light settings): 17 min on 32 vCPUs (Intel Xeon).", "r²SCAN+U single point, with its SCF unconverged (78 atoms, 36 k-points, spin-polarised, light settings): 6.4 min on 16 vCPUs (AMD EPYC).", "r²SCAN+U single point with band energies, 2 runs (39 atoms, 128 k-points, spin-polarised): 2.2 min (bands at 102 k-points) and 2.5 min (bands at 37 k-points) on 16 vCPUs (AMD EPYC).", "Together these used 74 vCPU-hours."]}}